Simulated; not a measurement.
{"material": "amorphous B₂Sr₂O₅ on InAs", "family": "amorphous insulators on silicon, germanium and other cubic channels", "design": {"channel": "InAs", "host": "B", "guest": "Sr", "share": 0.5, "nitrogen": 0}, "what": "one periodic stack of amorphous B₂Sr₂O₅ and InAs(001), with two interfaces", "formula": "In48Sr38As40B38O107", "method": "A stack is periodic, with two abrupt interfaces on InAs(001), and has no native oxide, interlayer, hydrogen or fixed charge. Both of the channel's faces end in In. The insulator has just enough extra anions to take the electrons of the faces' cut bonds. The insulator was melted and quenched between the faces by the learned potential PET-MAD, with every mass set to 25 u, under restraints that keep the channel whole, its back bonds free of anions, the anions apart and the film unpolarised. Then r²SCAN relaxed it for up to about eight steps at one k-point, with the channel's inner planes held, and lined up the two sides by the potentials at their atoms. The insulator's edges are medians over 6 cells of the glass alone, which PET-MAD quenched and r²SCAN relaxed. They are from PBE0 with 1/ε∞ of exact exchange, in one snapshot of PET-MAD's zero-point and 300 K vibrations. The channel's edges are HSE06's at r²SCAN's lattice, with the valence edge raised as spin–orbit coupling raises r²SCAN's. The code is our DFT code, but for the channel's lattice and spin–orbit shift and the glass's ε∞, which are VASP's.", "check_against_measurements": {"summary": "This method failed its check, against internal photoemission from one group on 12 channels and photoemission from seven groups on silicon. Between channels, a change in the insulator's conduction edge over the channel's valence edge was 0.68 eV off (root mean square), where 0.5 was allowed and predicting no change gives 0.70. A change of insulator was 0.69 eV off for electrons, against 0.64, and 0.87 for holes, against 0.92. Without silica, both were about twice as far off as predicting no change. Against internal photoemission, the conduction edges of insulators other than silica lay 0.5 eV too low on silicon, on average, and 0.5 eV too high on germanium. Barriers for holes were 0.7 eV too high on average, and Al₂O₃'s and HfO₂'s on silicon 0.9 to 2.3 eV too high. Nine of the alloy channels weren't compared, SiGe among them. The channel's gap, which the barrier for electrons subtracts, is unchecked, as are the density, the permittivity and the bonds.", "properties": {}}, "caveats": ["The potential feels no long-range field, and it sets where the ions near the interface end up, and so the interface's dipole. Melting eight pairs again in r²SCAN moved their mean barriers by up to 0.7 eV, and the standard errors leave that out.", "A stack has a gap if r²SCAN gives it over 0.3 eV at its one k-point. The others are averaged in, and the mean is unsound if they are the majority.", "By our own rule, a cell is partly crystallised if its cations' strongest Bragg peak is over half a perfect crystal's. Glassy ones have 0.15 to 0.4 of it, and some lie between.", "The hybrid's gaps of these glasses can miss those of real films by about 2 eV either way. Silica's is 9.9 eV against a measured 8.9 (Afanas'ev and Stesmans, 2000)."], "this_stack": {"electron_barrier_ev": 3.974, "hole_barrier_ev": 2.521, "r2scan_gap_at_one_k_point_ev": 1.345}, "mean_of_all_stacks": {"electron_barrier_ev": 3.732, "hole_barrier_ev": 2.763, "percent_with_a_gap": 100.0}, "partly_crystallised": false, "strongest_bragg_peak_of_the_cations": 0.126, "mean_atom_of_the_channel_faces": {"bonds_to_insulator_anions": 2.25, "bonds_to_insulator_cations": 0.062, "bonds_along_the_face": 0.0, "share_with_under_four_bonds": 0.0}, "largest_force_left_ev_angstrom": 0.077, "quench_ps": 13.8, "structure_from_learned_potential": {"lattice_angstrom": [[12.219, 0.0, 0.0], [0.0, 12.219, 0.0], [0.0, 0.0, 37.56]], "sites_fractional": [["In", 0.0307, 0.039, 0.4105], ["In", 0.2638, 0.2569, 0.4112], ["In", 0.9629, 0.4581, 0.405], ["In", 0.2461, 0.7455, 0.4115], ["In", 0.5164, 0.0128, 0.4038], ["In", 0.7391, 0.24, 0.4043], ["In", 0.4924, 0.5023, 0.403], ["In", 0.7117, 0.7074, 0.4106], ["As", 0.126, 0.3695, 0.3678], ["As", 0.3762, 0.1287, 0.3668], ["As", 0.1233, 0.8791, 0.3715], ["As", 0.3641, 0.6268, 0.3661], ["As", 0.6201, 0.3719, 0.3651], ["As", 0.8786, 0.1223, 0.3673], ["As", 0.6351, 0.8688, 0.3686], ["As", 0.8678, 0.6188, 0.3698], ["In", 0.0019, 0.2493, 0.3255], ["In", 0.2497, 0.9977, 0.3271], ["In", 0.9987, 0.751, 0.3283], ["In", 0.2446, 0.4968, 0.3258], ["In", 0.4976, 0.2483, 0.3244], ["In", 0.7535, 0.9967, 0.326], ["In", 0.4987, 0.7522, 0.3272], ["In", 0.7484, 0.4983, 0.3253], ["As", 0.125, 0.125, 0.2846], ["As", 0.375, 0.375, 0.2846], ["As", 0.125, 0.625, 0.2846], ["As", 0.375, 0.875, 0.2846], ["As", 0.625, 0.125, 0.2846], ["As", 0.875, 0.375, 0.2846], ["As", 0.625, 0.625, 0.2846], ["As", 0.875, 0.875, 0.2846], ["In", 0.0, 0.0, 0.244], ["In", 0.25, 0.25, 0.244], ["In", 0.0, 0.5, 0.244], ["In", 0.25, 0.75, 0.244], ["In", 0.5, 0.0, 0.244], ["In", 0.75, 0.25, 0.244], ["In", 0.5, 0.5, 0.244], ["In", 0.75, 0.75, 0.244], ["As", 0.125, 0.375, 0.2033], ["As", 0.375, 0.125, 0.2033], ["As", 0.125, 0.875, 0.2033], ["As", 0.375, 0.625, 0.2033], ["As", 0.625, 0.375, 0.2033], ["As", 0.875, 0.125, 0.2033], ["As", 0.625, 0.875, 0.2033], ["As", 0.875, 0.625, 0.2033], ["In", 0.0, 0.25, 0.1627], ["In", 0.25, 0.0, 0.1627], ["In", 0.0, 0.75, 0.1627], ["In", 0.25, 0.5, 0.1627], ["In", 0.5, 0.25, 0.1627], ["In", 0.75, 0.0, 0.1627], ["In", 0.5, 0.75, 0.1627], ["In", 0.75, 0.5, 0.1627], ["As", 0.125, 0.125, 0.122], ["As", 0.375, 0.375, 0.122], ["As", 0.125, 0.625, 0.122], ["As", 0.375, 0.875, 0.122], ["As", 0.625, 0.125, 0.122], ["As", 0.875, 0.375, 0.122], ["As", 0.625, 0.625, 0.122], ["As", 0.875, 0.875, 0.122], ["In", 0.0015, 0.9975, 0.0821], ["In", 0.2481, 0.2552, 0.0794], ["In", 0.0089, 0.4902, 0.0817], ["In", 0.2566, 0.7448, 0.0826], ["In", 0.4993, 0.9977, 0.0812], ["In", 0.7533, 0.2482, 0.0822], ["In", 0.5057, 0.4898, 0.0809], ["In", 0.7478, 0.7548, 0.0828], ["As", 0.1387, 0.3897, 0.0364], ["As", 0.3869, 0.1305, 0.0387], ["As", 0.1281, 0.868, 0.0434], ["As", 0.3799, 0.6184, 0.0416], ["As", 0.6345, 0.3678, 0.0394], ["As", 0.8798, 0.1266, 0.0413], ["As", 0.621, 0.869, 0.0397], ["As", 0.8809, 0.6292, 0.0465], ["In", 0.0117, 0.2541, 0.0026], ["In", 0.24, 0.0134, 0.0076], ["In", 0.0129, 0.7292, 0.0039], ["In", 0.2547, 0.554, 0.9891], ["In", 0.5299, 0.2346, 0.9947], ["In", 0.7301, 0.0189, 0.0059], ["In", 0.5241, 0.7125, 0.0005], ["In", 0.7518, 0.5189, 0.0065], ["O", 0.9272, 0.2971, 0.9562], ["Sr", 0.1428, 0.338, 0.7579], ["B", 0.9176, 0.9287, 0.9568], ["Sr", 0.1891, 0.1278, 0.6191], ["Sr", 0.9547, 0.9754, 0.7191], ["O", 0.1754, 0.0381, 0.723], ["O", 0.0993, 0.3291, 0.529], ["O", 0.5874, 0.7119, 0.5901], ["Sr", 0.4245, 0.5964, 0.6057], ["B", 0.0937, 0.5707, 0.4664], ["Sr", 0.9372, 0.6239, 0.5442], ["O", 0.7039, 0.9479, 0.7832], ["O", 0.9471, 0.751, 0.7878], ["O", 0.2644, 0.4737, 0.7918], ["Sr", 0.582, 0.8041, 0.649], ["O", 0.9829, 0.0221, 0.9493], ["O", 0.2765, 0.6241, 0.5611], ["O", 0.807, 0.9523, 0.9582], ["O", 0.3793, 0.3958, 0.598], ["Sr", 0.5312, 0.3579, 0.5509], ["Sr", 0.0717, 0.7144, 0.8386], ["O", 0.8525, 0.7922, 0.7113], ["O", 0.1797, 0.3824, 0.694], ["O", 0.1626, 0.643, 0.4479], ["O", 0.8665, 0.126, 0.8627], ["O", 0.6133, 0.5848, 0.4309], ["B", 0.6523, 0.6178, 0.5834], ["O", 0.5029, 0.3478, 0.4823], ["B", 0.9724, 0.2494, 0.6179], ["B", 0.7719, 0.0315, 0.7922], ["O", 0.9704, 0.1268, 0.6142], ["Sr", 0.1319, 0.8258, 0.6346], ["O", 0.8312, 0.1676, 0.5034], ["B", 0.8388, 0.458, 0.8652], ["O", 0.4286, 0.9875, 0.4556], ["O", 0.857, 0.4796, 0.9639], ["B", 0.3577, 0.3929, 0.6337], ["O", 0.2467, 0.7839, 0.6904], ["Sr", 0.0333, 0.0422, 0.8285], ["O", 0.2001, 0.1881, 0.6839], ["O", 0.419, 0.3392, 0.972], ["Sr", 0.6467, 0.89, 0.9189], ["Sr", 0.252, 0.231, 0.8481], ["O", 0.0437, 0.9916, 0.6539], ["Sr", 0.3624, 0.0908, 0.7059], ["O", 0.9399, 0.6676, 0.8941], ["O", 0.8226, 0.5555, 0.7565], ["O", 0.2867, 0.8486, 0.4592], ["O", 0.1829, 0.6027, 0.6161], ["B", 0.4004, 0.748, 0.9382], ["O", 0.157, 0.5596, 0.7468], ["O", 0.6377, 0.1201, 0.9735], ["B", 0.2206, 0.9377, 0.8623], ["O", 0.1719, 0.9604, 0.9581], ["Sr", 0.2245, 0.0456, 0.4771], ["Sr", 0.3248, 0.5894, 0.8516], ["B", 0.2169, 0.569, 0.7778], ["B", 0.3268, 0.1498, 0.548], ["O", 0.6017, 0.5184, 0.5826], ["O", 0.8633, 0.8063, 0.511], ["O", 0.4258, 0.1801, 0.814], ["Sr", 0.8852, 0.2762, 0.6936], ["O", 0.9735, 0.0105, 0.4605], ["O", 0.3779, 0.3901, 0.8529], ["Sr", 0.0575, 0.4967, 0.9194], ["O", 0.3613, 0.776, 0.904], ["B", 0.1394, 0.2286, 0.5338], ["O", 0.1609, 0.9186, 0.5258], ["Sr", 0.7785, 0.9934, 0.4599], ["O", 0.7626, 0.6342, 0.5782], ["Sr", 0.2422, 0.8632, 0.7526], ["O", 0.0384, 0.1793, 0.7206], ["O", 0.5691, 0.1125, 0.7099], ["O", 0.7244, 0.1043, 0.8194], ["O", 0.1352, 0.8753, 0.8729], ["Sr", 0.2428, 0.5741, 0.6859], ["B", 0.7639, 0.0904, 0.8549], ["O", 0.8444, 0.3531, 0.4319], ["Sr", 0.9689, 0.9895, 0.5253], ["B", 0.8405, 0.3734, 0.9522], ["O", 0.8764, 0.2977, 0.6263], ["Sr", 0.5236, 0.1337, 0.4894], ["O", 0.3039, 0.0396, 0.5413], ["O", 0.746, 0.3423, 0.9365], ["O", 0.8037, 0.6297, 0.4913], ["O", 0.0896, 0.8817, 0.7978], ["O", 0.8639, 0.4723, 0.7007], ["B", 0.0673, 0.5882, 0.6258], ["Sr", 0.6399, 0.5164, 0.9207], ["O", 0.1643, 0.6086, 0.8847], ["Sr", 0.2082, 0.7335, 0.5088], ["O", 0.3254, 0.8879, 0.8541], ["O", 0.0979, 0.1391, 0.5179], ["O", 0.0577, 0.8184, 0.7398], ["O", 0.3449, 0.224, 0.7584], ["O", 0.6882, 0.1622, 0.5467], ["B", 0.402, 0.8497, 0.878], ["B", 0.9605, 0.0598, 0.6457], ["O", 0.6319, 0.6016, 0.9802], ["O", 0.4269, 0.1886, 0.5449], ["B", 0.5039, 0.6812, 0.7926], ["O", 0.6834, 0.2357, 0.6715], ["O", 0.8761, 0.3641, 0.7538], ["O", 0.3539, 0.2317, 0.4618], ["Sr", 0.1769, 0.4143, 0.5796], ["O", 0.6603, 0.7903, 0.7092], ["O", 0.7808, 0.9984, 0.5652], ["O", 0.4077, 0.8534, 0.4107], ["O", 0.6592, 0.9927, 0.5151], ["O", 0.7257, 0.332, 0.5194], ["O", 0.5203, 0.7803, 0.7848], ["B", 0.0284, 0.8182, 0.775], ["O", 0.235, 0.2169, 0.557], ["O", 0.2884, 0.305, 0.6456], ["O", 0.2547, 0.4288, 0.9523], ["O", 0.3952, 0.741, 0.6523], ["O", 0.3565, 0.3233, 0.9112], ["Sr", 0.9822, 0.6419, 0.7224], ["O", 0.9632, 0.8295, 0.9615], ["O", 0.1085, 0.7244, 0.5727], ["B", 0.0901, 0.0352, 0.9614], ["B", 0.3925, 0.1464, 0.7804], ["B", 0.3775, 0.8939, 0.4428], ["Sr", 0.1568, 0.7678, 0.9259], ["Sr", 0.9935, 0.2683, 0.4755], ["B", 0.8165, 0.7383, 0.485], ["O", 0.3307, 0.6908, 0.9589], ["O", 0.0039, 0.5348, 0.6024], ["O", 0.0726, 0.2912, 0.6158], ["B", 0.3526, 0.804, 0.6794], ["Sr", 0.7613, 0.7378, 0.7686], ["O", 0.0762, 0.5931, 0.5015], ["O", 0.4991, 0.786, 0.9501], ["O", 0.6938, 0.0473, 0.8795], ["Sr", 0.7124, 0.4642, 0.4715], ["O", 0.8734, 0.0552, 0.7808], ["B", 0.3451, 0.3636, 0.9463], ["O", 0.869, 0.0733, 0.6659], ["O", 0.7452, 0.4997, 0.8647], ["O", 0.0455, 0.4773, 0.4523], ["Sr", 0.7032, 0.8176, 0.55], ["B", 0.8486, 0.4637, 0.7379], ["O", 0.106, 0.6243, 0.9735], ["B", 0.1892, 0.6546, 0.5807], ["B", 0.2187, 0.301, 0.6751], ["B", 0.4848, 0.0443, 0.6296], ["O", 0.1328, 0.1633, 0.4322], ["O", 0.3884, 0.3927, 0.4307], ["O", 0.4582, 0.49, 0.9002], ["Sr", 0.5601, 0.9257, 0.7389], ["O", 0.1959, 0.9561, 0.5878], ["O", 0.7441, 0.7167, 0.9078], ["Sr", 0.805, 0.1529, 0.9266], ["O", 0.7577, 0.7131, 0.6604], ["O", 0.6404, 0.1184, 0.4313], ["O", 0.2145, 0.0466, 0.8577], ["B", 0.4032, 0.4026, 0.8879], ["O", 0.0408, 0.6309, 0.6579], ["O", 0.772, 0.7906, 0.4551], ["B", 0.842, 0.6921, 0.9008], ["O", 0.2287, 0.6665, 0.7962], ["O", 0.9314, 0.4118, 0.8657], ["O", 0.4938, 0.583, 0.8019], ["O", 0.3864, 0.4724, 0.6566], ["B", 0.6251, 0.1752, 0.6906], ["O", 0.1135, 0.1245, 0.9831], ["B", 0.2153, 0.9679, 0.5529], ["B", 0.755, 0.2267, 0.5216], ["B", 0.4177, 0.3273, 0.4599], ["Sr", 0.8975, 0.2666, 0.8091], ["Sr", 0.7573, 0.1371, 0.6147], ["B", 0.7116, 0.0475, 0.5416], ["Sr", 0.4346, 0.3805, 0.7932], ["B", 0.1326, 0.1323, 0.7106], ["O", 0.5803, 0.0076, 0.6243], ["Sr", 0.8339, 0.5398, 0.6388], ["O", 0.3918, 0.0799, 0.6376], ["O", 0.4136, 0.039, 0.7697], ["O", 0.0874, 0.2327, 0.8125], ["O", 0.4138, 0.885, 0.6966], ["B", 0.7603, 0.7639, 0.6927], ["O", 0.5067, 0.8779, 0.8757], ["Sr", 0.5339, 0.0117, 0.828]]}, "structure_after_r2scan": {"lattice_angstrom": [[12.219, 0.0, 0.0], [0.0, 12.219, 0.0], [0.0, 0.0, 37.56]], "sites_fractional": [["In", 0.0302, 0.0415, 0.4091], ["In", 0.264, 0.2606, 0.4094], ["In", 0.9635, 0.4625, 0.4037], ["In", 0.2436, 0.7477, 0.4095], ["In", 0.5185, 0.0163, 0.402], ["In", 0.7391, 0.2427, 0.4033], ["In", 0.4936, 0.5038, 0.4022], ["In", 0.7125, 0.712, 0.4097], ["As", 0.1258, 0.3726, 0.367], ["As", 0.3757, 0.1304, 0.3657], ["As", 0.1211, 0.8807, 0.37], ["As", 0.3645, 0.6278, 0.3655], ["As", 0.6201, 0.3738, 0.3642], ["As", 0.8783, 0.1247, 0.3662], ["As", 0.6353, 0.8702, 0.3672], ["As", 0.8681, 0.6221, 0.3689], ["In", 0.0029, 0.2508, 0.3253], ["In", 0.2499, 0.9976, 0.327], ["In", 0.9985, 0.7514, 0.3278], ["In", 0.246, 0.4977, 0.3255], ["In", 0.4979, 0.2491, 0.3241], ["In", 0.7539, 0.9979, 0.3257], ["In", 0.4985, 0.7529, 0.3271], ["In", 0.7497, 0.4999, 0.3253], ["As", 0.125, 0.125, 0.2846], ["As", 0.375, 0.375, 0.2846], ["As", 0.125, 0.625, 0.2846], ["As", 0.375, 0.875, 0.2846], ["As", 0.625, 0.125, 0.2846], ["As", 0.875, 0.375, 0.2846], ["As", 0.625, 0.625, 0.2846], ["As", 0.875, 0.875, 0.2846], ["In", 0.0, 0.0, 0.244], ["In", 0.25, 0.25, 0.244], ["In", 0.0, 0.5, 0.244], ["In", 0.25, 0.75, 0.244], ["In", 0.5, 0.0, 0.244], ["In", 0.75, 0.25, 0.244], ["In", 0.5, 0.5, 0.244], ["In", 0.75, 0.75, 0.244], ["As", 0.125, 0.375, 0.2033], ["As", 0.375, 0.125, 0.2033], ["As", 0.125, 0.875, 0.2033], ["As", 0.375, 0.625, 0.2033], ["As", 0.625, 0.375, 0.2033], ["As", 0.875, 0.125, 0.2033], ["As", 0.625, 0.875, 0.2033], ["As", 0.875, 0.625, 0.2033], ["In", 0.0, 0.25, 0.1627], ["In", 0.25, 0.0, 0.1627], ["In", 0.0, 0.75, 0.1627], ["In", 0.25, 0.5, 0.1627], ["In", 0.5, 0.25, 0.1627], ["In", 0.75, 0.0, 0.1627], ["In", 0.5, 0.75, 0.1627], ["In", 0.75, 0.5, 0.1627], ["As", 0.125, 0.125, 0.122], ["As", 0.375, 0.375, 0.122], ["As", 0.125, 0.625, 0.122], ["As", 0.375, 0.875, 0.122], ["As", 0.625, 0.125, 0.122], ["As", 0.875, 0.375, 0.122], ["As", 0.625, 0.625, 0.122], ["As", 0.875, 0.875, 0.122], ["In", 0.9985, 0.0001, 0.0816], ["In", 0.2454, 0.2577, 0.0787], ["In", 0.0071, 0.4923, 0.0809], ["In", 0.2534, 0.7482, 0.082], ["In", 0.4967, 0.0005, 0.0806], ["In", 0.7505, 0.2509, 0.0815], ["In", 0.5028, 0.4926, 0.0801], ["In", 0.7456, 0.7575, 0.0822], ["As", 0.1377, 0.3939, 0.035], ["As", 0.3854, 0.1352, 0.0376], ["As", 0.1261, 0.8724, 0.0421], ["As", 0.3773, 0.6227, 0.0406], ["As", 0.6325, 0.3731, 0.038], ["As", 0.8763, 0.129, 0.0401], ["As", 0.6187, 0.8726, 0.0387], ["As", 0.8794, 0.6328, 0.0454], ["In", 0.0057, 0.2595, 0.0018], ["In", 0.2362, 0.0205, 0.0061], ["In", 0.0091, 0.7352, 0.0023], ["In", 0.2546, 0.5628, 0.9868], ["In", 0.5253, 0.2428, 0.9928], ["In", 0.724, 0.025, 0.0041], ["In", 0.5203, 0.7186, 0.9987], ["In", 0.7485, 0.5264, 0.0046], ["O", 0.9208, 0.3032, 0.9555], ["Sr", 0.1152, 0.3632, 0.7545], ["B", 0.9124, 0.9365, 0.9556], ["Sr", 0.1865, 0.1452, 0.6161], ["Sr", 0.9534, 0.9933, 0.7169], ["O", 0.1735, 0.0538, 0.7191], ["O", 0.1054, 0.3362, 0.5242], ["O", 0.5914, 0.7246, 0.589], ["Sr", 0.4261, 0.6115, 0.6024], ["B", 0.0937, 0.5724, 0.4654], ["Sr", 0.9375, 0.6341, 0.5414], ["O", 0.6982, 0.9625, 0.7818], ["O", 0.948, 0.7729, 0.7865], ["O", 0.253, 0.4832, 0.789], ["Sr", 0.5811, 0.8214, 0.6471], ["O", 0.9774, 0.0301, 0.948], ["O", 0.2778, 0.6383, 0.558], ["O", 0.8016, 0.9598, 0.9563], ["O", 0.3781, 0.4114, 0.5944], ["Sr", 0.5352, 0.3673, 0.5492], ["Sr", 0.0761, 0.7305, 0.8367], ["O", 0.8528, 0.8126, 0.709], ["O", 0.1846, 0.3975, 0.6923], ["O", 0.1587, 0.6454, 0.4455], ["O", 0.8563, 0.139, 0.8608], ["O", 0.6128, 0.59, 0.4295], ["B", 0.6544, 0.6301, 0.5808], ["O", 0.5062, 0.3476, 0.4793], ["B", 0.9731, 0.2685, 0.6154], ["B", 0.7624, 0.0489, 0.7903], ["O", 0.9711, 0.1457, 0.6123], ["Sr", 0.1325, 0.8419, 0.6316], ["O", 0.8306, 0.1762, 0.4999], ["B", 0.844, 0.4692, 0.8657], ["O", 0.4308, 0.988, 0.4529], ["O", 0.853, 0.4877, 0.9617], ["B", 0.3566, 0.4091, 0.6302], ["O", 0.245, 0.7993, 0.6867], ["Sr", 0.0245, 0.0569, 0.8266], ["O", 0.2018, 0.2038, 0.6806], ["O", 0.4138, 0.3474, 0.9698], ["Sr", 0.645, 0.8947, 0.9161], ["Sr", 0.2378, 0.2487, 0.8463], ["O", 0.042, 0.0066, 0.6506], ["Sr", 0.3639, 0.1005, 0.7014], ["O", 0.9424, 0.6805, 0.8941], ["O", 0.8296, 0.5735, 0.7539], ["O", 0.287, 0.8511, 0.4558], ["O", 0.184, 0.6192, 0.6129], ["B", 0.398, 0.7652, 0.9378], ["O", 0.1551, 0.5791, 0.7438], ["O", 0.6339, 0.1284, 0.9717], ["B", 0.2172, 0.9671, 0.8663], ["O", 0.1668, 0.9685, 0.9564], ["Sr", 0.2288, 0.0505, 0.4741], ["Sr", 0.3254, 0.5937, 0.8484], ["B", 0.213, 0.5825, 0.7755], ["B", 0.3319, 0.1587, 0.546], ["O", 0.6016, 0.532, 0.578], ["O", 0.8611, 0.8159, 0.5089], ["O", 0.4043, 0.1835, 0.8115], ["Sr", 0.8784, 0.2894, 0.6921], ["O", 0.9762, 0.0147, 0.4593], ["O", 0.3754, 0.3966, 0.8498], ["Sr", 0.0603, 0.5081, 0.9182], ["O", 0.3552, 0.8027, 0.9052], ["B", 0.145, 0.2361, 0.5304], ["O", 0.1677, 0.9267, 0.5222], ["Sr", 0.7809, 1.0, 0.4595], ["O", 0.7651, 0.6456, 0.5756], ["Sr", 0.2408, 0.8831, 0.7494], ["O", 0.0371, 0.1959, 0.7157], ["O", 0.5725, 0.106, 0.7047], ["O", 0.7131, 0.1206, 0.8177], ["O", 0.1456, 0.8843, 0.8713], ["Sr", 0.2438, 0.5893, 0.6832], ["B", 0.7534, 0.1043, 0.8532], ["O", 0.8454, 0.3568, 0.4292], ["Sr", 0.9762, 0.995, 0.5243], ["B", 0.8364, 0.3811, 0.9504], ["O", 0.8779, 0.3159, 0.6253], ["Sr", 0.5232, 0.1354, 0.4886], ["O", 0.3089, 0.0488, 0.5384], ["O", 0.7432, 0.3511, 0.9335], ["O", 0.8135, 0.6377, 0.4862], ["O", 0.093, 0.9012, 0.7957], ["O", 0.8689, 0.4869, 0.6985], ["B", 0.069, 0.6038, 0.6225], ["Sr", 0.6372, 0.5247, 0.9183], ["O", 0.1659, 0.62, 0.8824], ["Sr", 0.2091, 0.7404, 0.5059], ["O", 0.3333, 0.9448, 0.8623], ["O", 0.1029, 0.1452, 0.5153], ["O", 0.057, 0.8387, 0.7378], ["O", 0.3557, 0.2267, 0.752], ["O", 0.6914, 0.1748, 0.5443], ["B", 0.4019, 0.8729, 0.8795], ["B", 0.9594, 0.0761, 0.6432], ["O", 0.6275, 0.6076, 0.978], ["O", 0.433, 0.1963, 0.5441], ["B", 0.5144, 0.6711, 0.7891], ["O", 0.679, 0.2446, 0.6696], ["O", 0.891, 0.3836, 0.7521], ["O", 0.3552, 0.2319, 0.4598], ["Sr", 0.1788, 0.4308, 0.5736], ["O", 0.6611, 0.8043, 0.7063], ["O", 0.7891, 0.0142, 0.563], ["O", 0.4026, 0.8613, 0.406], ["O", 0.6626, 0.0028, 0.5143], ["O", 0.7325, 0.3439, 0.5172], ["O", 0.545, 0.7657, 0.7802], ["B", 0.0295, 0.8387, 0.7733], ["O", 0.2404, 0.227, 0.5536], ["O", 0.2882, 0.3211, 0.6423], ["O", 0.2522, 0.4402, 0.949], ["O", 0.3939, 0.7538, 0.6489], ["O", 0.3535, 0.3322, 0.9086], ["Sr", 0.9842, 0.6646, 0.7193], ["O", 0.9581, 0.8373, 0.9604], ["O", 0.1099, 0.7389, 0.5689], ["B", 0.0845, 0.0423, 0.9603], ["B", 0.3858, 0.1491, 0.7768], ["B", 0.3768, 0.8974, 0.439], ["Sr", 0.1552, 0.7778, 0.9245], ["Sr", 0.9957, 0.2722, 0.4732], ["B", 0.8182, 0.7479, 0.4824], ["O", 0.3326, 0.7006, 0.9577], ["O", 0.006, 0.5505, 0.599], ["O", 0.0721, 0.3097, 0.6096], ["B", 0.3516, 0.8172, 0.6761], ["Sr", 0.7633, 0.7554, 0.7668], ["O", 0.0816, 0.5936, 0.5007], ["O", 0.4977, 0.8015, 0.9497], ["O", 0.6839, 0.0585, 0.8774], ["Sr", 0.721, 0.4719, 0.4692], ["O", 0.8625, 0.0772, 0.7782], ["B", 0.3419, 0.3729, 0.9436], ["O", 0.8671, 0.0887, 0.6631], ["O", 0.7511, 0.5121, 0.8636], ["O", 0.043, 0.4799, 0.4513], ["Sr", 0.708, 0.8334, 0.5508], ["B", 0.8581, 0.4819, 0.7358], ["O", 0.1051, 0.6329, 0.9716], ["B", 0.1909, 0.6697, 0.5777], ["B", 0.2221, 0.3165, 0.6729], ["B", 0.4838, 0.0575, 0.6239], ["O", 0.1334, 0.1656, 0.4291], ["O", 0.3884, 0.3924, 0.4285], ["O", 0.4572, 0.497, 0.8969], ["Sr", 0.5546, 0.9284, 0.7387], ["O", 0.1904, 0.974, 0.584], ["O", 0.7448, 0.7219, 0.9079], ["Sr", 0.7995, 0.1609, 0.9255], ["O", 0.7623, 0.7328, 0.6574], ["O", 0.6409, 0.1207, 0.4292], ["O", 0.1884, 0.0725, 0.8626], ["B", 0.4012, 0.4095, 0.8849], ["O", 0.0408, 0.6463, 0.6545], ["O", 0.7709, 0.8005, 0.4528], ["B", 0.844, 0.7012, 0.9015], ["O", 0.2294, 0.6782, 0.7945], ["O", 0.9362, 0.4224, 0.8666], ["O", 0.4872, 0.5767, 0.7986], ["O", 0.3859, 0.4889, 0.6529], ["B", 0.626, 0.1757, 0.6874], ["O", 0.1082, 0.1304, 0.9825], ["B", 0.2178, 0.9798, 0.5495], ["B", 0.7579, 0.2376, 0.5189], ["B", 0.4196, 0.3268, 0.4577], ["Sr", 0.8877, 0.2814, 0.8083], ["Sr", 0.7583, 0.1549, 0.6119], ["B", 0.7167, 0.0605, 0.5399], ["Sr", 0.4214, 0.3822, 0.7885], ["B", 0.1328, 0.1492, 0.707], ["O", 0.5801, 0.0227, 0.6184], ["Sr", 0.84, 0.5581, 0.6371], ["O", 0.3903, 0.0909, 0.6323], ["O", 0.4063, 0.0399, 0.7673], ["O", 0.075, 0.246, 0.8088], ["O", 0.4142, 0.8968, 0.6932], ["B", 0.7619, 0.782, 0.6901], ["O", 0.5081, 0.8714, 0.8714], ["Sr", 0.5228, 0.0288, 0.8295]]}, "definitions": "The barrier for holes is the channel's valence edge less the insulator's, and that for electrons is the insulator's conduction edge less the channel's. By our own rule, the glass's valence edge passes over one filled level for every 20 anions, which in oxides usually puts it 0.2 to 0.7 eV under the highest, and with nitrogen can put it further. Its conduction edge passes over up to as many empty levels that are spread over fewer than ten atoms.", "run_times": ["r²SCAN and HSE06 on the channel's crystal in our DFT code (8 atoms): 52 s on 16 vCPUs (AMD EPYC).", "melt, quench and vibrations of the glass with PET-MAD, 6 runs (117 atoms): 2,378 to 2,568 s each on 4 vCPUs (AMD EPYC).", "r²SCAN relaxation of the glass in our DFT code, 6 runs (117 atoms): 240 to 799 s each on 16 vCPUs (AMD EPYC, Intel Xeon).", "levels of the glass in our DFT code, once with HSE06 and twice with dielectric-dependent PBE0, 6 runs (117 atoms): 255 to 711 s each on 16 vCPUs (AMD EPYC, Intel Xeon).", "melt and quench of the insulator on the channel with PET-MAD, 10 runs (271 atoms): 729 to 1,954 s each on 16 vCPUs (AMD EPYC, Intel Xeon).", "r²SCAN relaxation of the stack in our DFT code, 10 runs (271 atoms): 313 to 844 s each on 16 vCPUs (AMD EPYC, Intel Xeon)."]}